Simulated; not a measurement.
{"formula": "LaInO3", "space_group": "Pnma", "property": "point defect", "of": {"defect": "interstitial H"}, "method": {"name": "r²SCAN supercell at one k-point, searched from several starting structures in PBEsol, corrected for its size, and set against HSE06's band edges", "program": "VASP 6.6.1, with our DFT code for the band edges and the permittivity, and pydefect 0.10.1 for the correction", "known_error": "Hydrogen's levels were 0.07 eV from measured ones on average in eight semiconductors, though in wide gaps it came out deep where a shallow state is also seen; formation energies were 0.5 eV off for Schottky and Frenkel pairs, nearly all in halides, and a like calculation of neutral oxygen vacancies was 0.8 eV off."}, "notes": ["Charges from +1 to −1 were calculated, in a supercell of 80 atoms whose images lie 11.5 Å apart. There, at one mean-value k-point, away from Γ, VASP relaxed twelve defect structures with PBEsol, and then, with r²SCAN, the best at each charge that the defect held. A relaxation stops, often at its first step in the second functional, once it is predicted to gain under 4 meV more in the first or 8 meV in the second, and that gain is counted. One that runs out of steps may have up to 50 meV left. The size correction (after Kumagai and Oba) uses a static permittivity of 22 to 28 by axis.", "Only its likeliest places were calculated, so a lower one may have been missed. Only the nearest neighbours are listed, so longer bonds may be left out. HSE06 often makes so wide a gap too narrow, by a few tenths of an eV or, in the widest, by over 2 eV, so levels may lie further from one edge or both than is given, and one just inside the true gap may be missed. The edges' error also passes into the formation energies of charged states, and of those with a shallow or localised carrier.", "The remaining notes are on the crystal's structure and ground state.", "The gap in r²SCAN is typically 20 to 30% too narrow, by our tests."], "caution": "The crystal's structure or ground state is in some doubt; see the notes after the results.", "structure": {"cell": {"a": 5.95, "b": 8.251, "c": 5.735}, "sites": [["La", "4c", 0.0533, 0.25, 0.4845], ["In", "4a", 0, 0, 0], ["O", "4c", 0.4552, 0.25, 0.6129], ["O", "8d", 0.1983, 0.5597, 0.696]], "relaxed_in": "r²SCAN", "starting_structure": "a measured one from the Crystallography Open Database"}, "values": {"host_band_gap_eV": 4.3, "stable_charges": [1, -1], "transition_levels": [{"charges": "+1/-1", "above_valence_band_eV": 3.82, "below_conduction_band_eV": 0.48}], "formation_energy_with_fermi_level_at_valence_band_top_eV": {"+1": -1.54, "-1": 6.1}, "formation_energy_with_fermi_level_in_mid_gap_eV": 0.61, "growth_for_these_energies": {"favours_the_defect": "most", "chemical_potentials_from_elements_at_0_K_eV": {"H": -0.71}, "in_equilibrium_with": ["H₂ gas at 1000 K and 1 bar"]}}, "ground_state": {"method": "r²SCAN", "program": "our DFT code", "energy_above_hull_meV_per_atom": 0, "magnetic_order": "none"}, "notes_on_the_results": {"notes": ["Aligned by the mean electrostatic potential, HSE06's valence-band top lies 0.64 eV below r²SCAN's, and its conduction-band bottom 0.16 eV above r²SCAN's, whose gap is 3.51 eV with the supercell's settings. Unless it is said below, a deep level stays put while those edges move, so its depth changes by that edge's shift.", "The level (+1/−1) takes more than one electron at once (negative U), and there the charge 0 lies 0.47 eV higher by a hydrogen-like estimate.", "At a charge of +1, it has 1 O at 0.97 Å. At a charge of −1, it has 2 In at 2.04 to 2.44 Å, 3 O at 2.24 to 2.36 Å and 2 La at 2.27 to 2.41 Å.", "H₂ is taken as no richer than at 1000 K and 1 bar, and all else is at 0 K. Steam and hydrogen's other gaseous compounds are counted only as solids at 0 K, so in a crystal that hydrogen reduces easily the true formation energy is higher. With the Fermi level less than 1.54 eV above the valence-band top its energy is below zero, so it would form until it had pushed the Fermi level back.", "The remaining notes are on the crystal's structure and ground state.", "Only estimates put some other structures of this formula higher, so one may still be lower. They rest partly on a stored DFT result in our DFT code's r²SCAN, and partly on structures that a learned potential relaxed, and DFT didn't."]}, "run_times": {"this_property": ["Our DFT code, r²SCAN single point (20 atoms, 36 k-points): 11 s on 4 vCPUs (Intel Xeon 6975P-C).", "Our DFT code, HSE06 single point with band energies (20 atoms, 24 k-points, bands at 2 k-points): 52 s on 16 vCPUs (AMD EPYC).", "Our DFT code, r²SCAN single point with band energies (20 atoms, 64 k-points, bands at 4 k-points): 9 s on 4 vCPUs (AMD EPYC 9R45).", "Our DFT code, r²SCAN DFPT Γ-point phonons, permittivity and Born charges with their ground state (20 atoms, 36 k-points, further k-points of its own for the field's response): 1.9 min on 4 vCPUs (AMD EPYC 9R45).", "pydefect, finite-size charge corrections, 13 runs: 2 to 3 s each on 4 vCPUs (AMD EPYC), summing to 35 s.", "Its runs, timed or not, include those on the perfect crystal, and any on an element, but not those behind its hull of competing phases."]}}